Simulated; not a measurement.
{"formula": "AgHgPS3", "space_group": "Cc", "property": "refractive index and optical absorption", "method": {"name": "r²SCAN by independent particles, moved to HSE06's gap, without excitons, local fields, phonons or spin–orbit coupling", "program": "dft", "known_error": "In our tests on 54 crystals with direct gaps over 1.2 eV, it missed the refractive index measured below the gap by 3% on average, while Abbe numbers were about a quarter too high, and absorption near the edge was often only half the measured."}, "notes": ["Local fields, which are strong in a molecule or a molecular ion, would lower the index most along its bonds, and can halve the birefringence. If p, d or f levels of Hg form a band edge, spin–orbit coupling mixes them, which can brighten a weak or forbidden transition, though not one that parity forbids, and can shrink the spread between polarisations.", "The onsets share the error of HSE06's gap. In our tests on 80 compounds of Cu or Ag, HSE06 missed the measured gap by 0.35 eV on average, and was usually too narrow.", "The remaining notes are on the crystal's structure and ground state.", "r²SCAN puts Cu's and Ag's filled d levels too high, so such a compound's gap is typically 0.6 to 1.1 eV too narrow, and can close."], "values": {"refractive_index_at_long_wavelengths": 2.75, "electronic_permittivity": 7.54, "refractive_index_at_589_nm": 3.09, "refractive_index_at_589_nm_by_polarisation": {"nearly perpendicular to the bc plane": 2.87, "at 10° from c": 3.15, "along b": 3.23}, "birefringence_at_long_wavelengths": 0.239, "birefringence_at_589_nm": 0.367, "abbe_number": null, "onset_of_direct_absorption_at_1_per_μm_eV": 2.41, "onset_above_band_gap_eV": 0.42, "onset_of_direct_absorption_at_10_per_μm_eV": 2.69, "direct_absorption_at_589_nm_per_μm": 0, "efficiency_of_an_ideal_solar_cell_0.5_μm_thick_by_direct_absorption_percent": 12.2}, "structure": {"cell": {"a": 6.51, "b": 11.198, "c": 7.846, "beta": 111.96}, "sites": [["Ag", "4a", 0, 0.0302, 0], ["Hg", "4a", 0.0207, 0.3158, 0.5349], ["P", "4a", 0.0334, 0.3585, 0.0636], ["S", "4a", 0.3838, 0.3779, 0.187], ["S", "4a", 0.4285, 0.0068, 0.1793], ["S", "4a", 0.4679, 0.2772, 0.7287]], "relaxed_in": "r²SCAN", "starting_structure": "a calculated one from the Alexandria database"}, "ground_state": {"method": "r²SCAN", "program": "dft", "energy_above_hull_meV_per_atom": 52, "magnetic_order": "none"}, "notes_on_the_results": {"notes": ["Every transition is moved up by 0.63 eV, which makes the least direct gap 2.23 eV, as in HSE06. The band gap in HSE06 is 2.00 eV, and without phonons nothing is absorbed between the two.", "The transition across r²SCAN's least direct gap, at Γ, is forbidden or nearly so: its Kane energy 2|p|²/m is under 0.01 eV. The first transition at that point whose mean Kane energy is 1 eV or more lies 0.19 eV higher.", "Some polarisation reaches 1 per μm at 2.35 eV, and at 2.46 eV all of them do, a spread of 0.11 eV. The first polarisation lies along b and the last at 39° from c, 90° apart.", "Up to 9 eV, the mean ε₂, smoothed by 0.1 eV, has peaks of 8.5 at 3.2 eV and 8.8 at 4.8 eV.", "The mean index rises by 0.4976 from 656 to 486 nm, for an Abbe number of 4.2, which doesn't count, since the crystal absorbs at or near those wavelengths.", "Sunlight (AM1.5G) offers 14.6 mA/cm² above the band gap of 2.00 eV, of which a film 500 nm thick on a mirror, with no reflection at its front, absorbs 7.9 by direct transitions. With only the radiative loss of a perfect absorber with that gap, a film's efficiency would be 12.2%."]}, "run_times": {"this_property": ["HSE06 single point with band energies (12 atoms, 63 k-points, bands at 7 k-points): 22 s on 16 vCPUs (AMD EPYC).", "r²SCAN single point with independent-particle optics (12 atoms, 63 k-points, 113 bands, k·p interpolation between the k-points): 34 s on 4 vCPUs (AMD EPYC).", "r²SCAN single point with independent-particle optics (12 atoms, 63 k-points, 1 k-point for the optics, 21 empty bands): 15 s on 4 vCPUs (AMD EPYC).", "Together these used 9.1 vCPU-minutes."]}}